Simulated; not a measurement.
{"material": "P4₂/mnm CoGa₃(100) on Pa-3 PdSb₂(110)", "family": "joints between two conductors", "design": {"substrate": "PdSb2", "film": "CoGa3", "fit": 1}, "method": "One abrupt interface between two stoichiometric slabs in vacuum, at 0 K, with the film strained to the substrate. Indices are on the axes of each space group's standard setting. Each crystal was relaxed beforehand in r²SCAN+rVV10 in VASP. The learned potential PET-MAD ranked its faces and endings, and with D3 chose the arrangement, and but for magnetic metals and some other magnets set the film's thinning and inner displacements and each slab's far face, which DFT holds as they are. r²SCAN+rVV10 in our DFT code (PAW, 480 eV, dipole correction) relaxed up to 6 Å on each side of the interface, and the same atoms of each slab alone, for up to three pairs of endings. The values are those of the pair with the highest work of separation less the cost of its two cuts, which is the potential's less what the bare slabs gain in DFT.", "check_against_measurements": {"summary": "The works were compared with published values for 30 pairs. The 6 pairs of solid elements, whose values rest on estimated surface energies, were 0.27 J/m² off (root mean square), but the 24 of a metal on a carbide, nitride or boride, mostly measured as liquid drops and then raised by 28% (the median by which the solid metals' calculated surface energies exceed their liquids' measured surface tensions), were 1.3 J/m² too high on average, and their differences hardly beat predicting none (1.15 against 1.26 J/m²). The work functions of 41 faces, nearly all of elements, were 0.31 eV off, and 0.11 eV too low on average. Works between other compounds, and the distance, are unchecked. About a fifth of the library was added after this comparison: most of its magnets, ordered alloys and semimetals, every crystal of over 24 atoms, and those with Pr, Nd or a noble gas.", "properties": {"work of separation": {"bar": "missed, with an error in a change of 1.18 J/m², against a bar of 0.45 and 1.44 for predicting no change", "least_change_taken_as_resolved": "1.45 J/m²"}, "contact potential": {"bar": "missed, with an error in a change of 0.41 eV, against a bar of 0.30 and 0.82 for predicting no change", "least_change_taken_as_resolved": "0.45 eV"}}}, "warnings": ["Nothing tests how far the two crystals would react in time, or whether this interface could be grown. Other faces, endings or oxygen contents can give very different values."], "caution": "Some of these results are doubtful; see the notes after them.", "substrate": {"formula": "PdSb2", "space_group": "Pa-3", "lattice_lengths_A": [6.495, 6.495, 6.495], "face": "(110)", "cells_in_the_ending": 1, "outer_planes_before_relaxing": "Pd₂Sb₂, Sb₂ at 1.1 Å, Pd₂Sb₂ at 2.3 Å", "on_the_relaxed_bare_face": "each element's outermost atom lies at a depth of 0.0 Å for Sb and 0.2 Å for Pd", "bare_work_function_eV": 4.55}, "film": {"formula": "CoGa3", "space_group": "P4_2/mnm", "lattice_lengths_A": [6.161, 6.161, 6.355], "face": "(100)", "cells_in_the_ending": 1, "outer_planes_before_relaxing": "Ga₂, CoGa₂ at 0.9 Å, CoGa₂ at 2.1 Å", "on_the_relaxed_bare_face": "each element's outermost atom lies at a depth of 0.0 Å for Ga and 1.4 Å for Co", "note": "The lattice lengths are the unstrained crystal's, and the bare levels the strained film's.", "bare_work_function_eV": 4.61}, "fit": "3 cells of CoGa₃(100) on 2 of PdSb₂(110), with [001] along [001], in 119.3 Å² and 168 atoms; the film is strained by +2.2% and −0.6% in the plane and −0.5% along its normal", "values": {"work_of_separation_J_per_m2": 2.04, "shortest_distance_across_A": 2.43, "contact_potential_eV": 0.06}, "standard_errors": {"work_of_separation_J_per_m2": 0.04, "contact_potential_eV": 0.21, "shortest_distance_across_A": 0.02}, "definitions": {"work_of_separation_J_per_m2": "The energy to part the interface into two relaxed slabs, with the film still strained.", "shortest_distance_across_A": "The shortest distance between an atom of the substrate and one of the film.", "contact_potential_eV": "The film's work function less the substrate's, on the bare faces that join.", "standard_errors": "Rough allowances for tied endings, a field in a slab, charge in r²SCAN's bands or a semimetal's gap on the k-mesh. They aren't statistical, and leave out the method's own error."}, "search": ["the learned potential PET-MAD, with D3's dispersion, relaxed 108 placings of 9 pairs of endings, and has a work of separation of 2.12 J/m² for this one", "PdSb₂ ends, before relaxing and in one cell of its face, in Pd₂Sb₂, Sb₂ at 1.1 Å, Pd₂Sb₂ at 2.3 Å", "CoGa₃ ends, before relaxing and in one cell of its face, in Ga₂, CoGa₂ at 0.9 Å, CoGa₂ at 2.1 Å"], "other_endings": ["in the same DFT with CoGa₃ ending in CoGa₂, CoGa₂ at 1.2 Å, Ga₂ at 2.1 Å, which ranks 0.10 J/m² behind: contact potential −0.36 eV and work of separation 1.96 J/m², with a bare work function of 4.19 eV for CoGa₃ and Ga–Pd nearest across (its joined cell's furthest atom, of Ga, moved 1.10 Å)", "in the same DFT with CoGa₃ ending in Ga, CoGa₂ at 0.9 Å, CoGa₂ at 2.1 Å (the cut goes through a plane of Ga₂, and leaves it partly filled, with Ga), which ranks 0.13 J/m² behind: contact potential −0.01 eV and work of separation 2.00 J/m², with a bare work function of 4.54 eV for CoGa₃ and Ga–Pd nearest across (its joined cell's furthest atom, of Ga, moved 1.97 Å; less sure, for a rearranged joined cell and a rearranged bare slab)", "another pair of endings ties with the first, in this ranking or in the potential's alone, so its values could have come first"], "bonding": "shortest distance across 2.43 Å (Ga–Pd, the film's atom first); contacts within 1.17 times their covalent radii and 0.7 Å of both atoms' shortest: Ga–Pd 8.4 per nm² at 2.43–2.60 Å, Co–Sb 2.5 per nm² at 2.58–3.01 Å, Ga–Sb 7.5 per nm² at 2.61–3.01 Å, Co–Pd 1.7 per nm² at 3.01–3.03 Å", "structure": {"cell_A": [[6.495, 0.0, 0.0], [0.0, 18.37, 0.0], [0.0, 0.0, 38.4]], "symbols": "Sb Sb Pd Pd Sb Sb Sb Sb Pd Pd Sb Sb Sb Sb Pd Pd Sb Sb Sb Sb Pd Pd Sb Sb Sb Sb Pd Pd Sb Sb Sb Sb Pd Pd Sb Sb Sb Sb Pd Pd Sb Sb Sb Sb Pd Pd Sb Sb Sb Sb Pd Pd Sb Sb Sb Sb Pd Pd Sb Sb Sb Sb Pd Pd Sb Sb Sb Sb Pd Pd Sb Sb Ga Ga Co Co Ga Ga Ga Ga Ga Ga Co Co Ga Ga Ga Ga Ga Ga Co Co Ga Ga Ga Ga Ga Ga Co Co Ga Ga Ga Ga Ga Ga Co Co Ga Ga Ga Ga Ga Ga Co Co Ga Ga Ga Ga Ga Ga Co Co Ga Ga Ga Ga Ga Ga Co Co Ga Ga Ga Ga Ga Ga Co Co Ga Ga Ga Ga Ga Ga Co Co Ga Ga Ga Ga Ga Ga Co Co Ga Ga Ga Ga Ga Ga Co Co Ga Ga Ga Ga", "substrate_atoms": 72, "positions_from_the_learned_potential_A": [[5.56, 7.73, 6.51], [2.94, 0.08, 6.67], [3.31, 2.29, 8.0], [3.33, 7.04, 7.97], [5.73, 1.18, 7.88], [1.05, 3.63, 7.78], [4.11, 4.69, 8.87], [0.78, 6.94, 8.79], [6.47, 0.02, 10.19], [0.04, 4.62, 10.09], [2.37, 1.17, 10.17], [4.07, 8.08, 10.24], [5.67, 2.36, 11.28], [2.48, 4.61, 11.22], [3.25, 6.89, 12.44], [3.25, 2.3, 12.44], [5.67, 5.73, 12.44], [0.82, 8.05, 12.44], [4.07, 0.0, 13.58], [0.82, 2.3, 13.61], [0.02, 4.61, 14.75], [6.48, 0.0, 14.73], [2.44, 5.74, 14.72], [4.09, 3.44, 14.71], [5.77, 6.87, 15.99], [2.4, 18.33, 15.88], [3.26, 2.27, 16.97], [3.29, 6.82, 17.02], [5.67, 1.21, 16.99], [0.84, 3.5, 17.08], [4.2, 4.5, 18.21], [0.92, 6.87, 18.38], [0.01, 0.03, 19.17], [0.1, 4.5, 19.52], [2.44, 1.04, 19.18], [4.2, 8.11, 19.16], [5.56, 16.91, 6.51], [2.94, 9.26, 6.67], [3.31, 11.48, 8.0], [3.33, 16.23, 7.97], [5.73, 10.36, 7.88], [1.05, 12.82, 7.78], [4.11, 13.87, 8.87], [0.78, 16.12, 8.79], [6.47, 9.2, 10.19], [0.04, 13.81, 10.09], [2.37, 10.35, 10.17], [4.07, 17.26, 10.24], [5.67, 11.54, 11.28], [2.48, 13.79, 11.22], [3.25, 16.07, 12.44], [3.25, 11.48, 12.44], [5.67, 14.91, 12.44], [0.82, 17.23, 12.44], [4.07, 9.18, 13.58], [0.82, 11.48, 13.61], [6.48, 13.79, 14.71], [0.01, 9.16, 14.74], [2.42, 14.91, 14.73], [4.06, 12.59, 14.79], [5.61, 16.07, 15.85], [2.43, 9.13, 15.91], [3.22, 11.45, 17.07], [3.21, 16.02, 17.04], [5.67, 10.34, 17.0], [0.81, 12.64, 16.94], [3.69, 13.75, 18.47], [0.8, 15.98, 18.16], [0.03, 9.3, 19.36], [6.25, 13.73, 19.12], [2.48, 10.49, 19.59], [4.2, 17.11, 19.31], [3.04, 4.02, 31.89], [6.27, 4.02, 31.89], [4.65, 8.49, 31.82], [1.41, 5.19, 30.71], [6.36, 6.99, 31.16], [2.94, 7.0, 31.15], [1.41, 3.04, 29.8], [4.65, 3.02, 29.73], [3.01, 5.28, 28.9], [6.31, 5.28, 28.89], [1.41, 7.09, 28.85], [4.66, 4.06, 27.68], [6.21, 8.25, 27.7], [3.09, 8.27, 27.68], [4.66, 6.17, 26.75], [1.41, 6.16, 26.75], [3.08, 4.04, 25.78], [6.22, 4.05, 25.82], [4.67, 8.28, 25.78], [1.4, 5.19, 24.62], [6.3, 7.04, 24.61], [2.99, 7.09, 24.68], [1.32, 3.1, 23.61], [4.71, 3.15, 23.64], [2.95, 5.31, 22.64], [0.08, 5.22, 22.39], [1.43, 7.15, 22.9], [4.57, 3.99, 21.54], [6.41, 8.34, 21.62], [3.04, 8.21, 21.66], [4.88, 6.08, 20.68], [2.46, 4.09, 20.21], [3.04, 10.14, 31.89], [6.27, 10.14, 31.89], [4.65, 14.62, 31.82], [1.41, 11.32, 30.71], [6.36, 13.12, 31.16], [2.94, 13.13, 31.15], [1.41, 9.17, 29.8], [4.65, 9.15, 29.73], [3.01, 11.4, 28.9], [6.31, 11.4, 28.89], [1.41, 13.22, 28.85], [4.66, 10.19, 27.68], [6.21, 14.37, 27.7], [3.09, 14.39, 27.68], [4.66, 12.29, 26.75], [1.41, 12.29, 26.75], [3.12, 10.19, 25.79], [6.21, 10.18, 25.8], [4.66, 14.38, 25.8], [1.4, 11.36, 24.62], [6.36, 13.25, 24.61], [3.01, 13.16, 24.62], [1.43, 9.25, 23.78], [4.67, 9.26, 23.66], [2.97, 11.45, 22.52], [6.36, 11.38, 22.62], [1.44, 13.27, 22.77], [4.62, 10.08, 21.51], [6.16, 14.42, 21.54], [2.87, 14.96, 21.45], [5.51, 11.57, 19.95], [1.73, 12.96, 20.39], [3.04, 16.26, 31.89], [6.27, 16.26, 31.89], [4.65, 2.37, 31.82], [1.41, 17.44, 30.71], [6.36, 0.87, 31.16], [2.94, 0.88, 31.15], [1.41, 15.29, 29.8], [4.65, 15.27, 29.73], [3.01, 17.52, 28.9], [6.31, 17.52, 28.89], [1.41, 0.97, 28.85], [4.66, 16.31, 27.68], [6.21, 2.13, 27.7], [3.09, 2.14, 27.68], [4.66, 0.04, 26.75], [1.41, 0.04, 26.75], [3.14, 16.3, 25.82], [6.24, 16.26, 25.84], [4.62, 2.17, 25.78], [1.47, 17.46, 24.7], [6.38, 1.08, 24.71], [2.92, 1.02, 24.6], [1.49, 15.33, 23.82], [4.57, 15.25, 23.67], [2.87, 17.56, 22.57], [6.17, 17.36, 23.24], [1.23, 0.95, 22.76], [4.76, 16.36, 21.68], [0.17, 2.49, 21.03], [3.15, 1.96, 21.66], [5.24, 0.48, 21.44], [0.82, 16.82, 20.93]], "relaxed_positions_A": [[5.56, 7.73, 6.51], [2.94, 0.08, 6.67], [3.31, 2.29, 8.0], [3.33, 7.04, 7.97], [5.73, 1.18, 7.88], [1.05, 3.63, 7.78], [4.11, 4.69, 8.87], [0.78, 6.94, 8.79], [6.47, 0.02, 10.19], [0.04, 4.62, 10.09], [2.37, 1.17, 10.17], [4.07, 8.08, 10.24], [5.67, 2.36, 11.28], [2.48, 4.61, 11.22], [3.25, 6.89, 12.44], [3.25, 2.3, 12.44], [5.67, 5.73, 12.44], [0.82, 8.05, 12.44], [4.07, 0.0, 13.58], [0.82, 2.3, 13.61], [0.02, 4.61, 14.74], [6.48, -0.01, 14.73], [2.45, 5.76, 14.72], [4.08, 3.46, 14.73], [5.79, 6.87, 16.0], [2.41, 18.33, 15.88], [3.26, 2.26, 16.98], [3.31, 6.83, 17.03], [5.66, 1.19, 16.97], [0.83, 3.47, 17.01], [4.15, 4.49, 18.2], [0.96, 6.83, 18.4], [0.01, -0.02, 19.14], [0.1, 4.42, 19.45], [2.42, 1.08, 19.21], [4.24, 8.12, 19.25], [5.56, 16.91, 6.51], [2.94, 9.26, 6.67], [3.31, 11.48, 8.0], [3.33, 16.23, 7.97], [5.73, 10.36, 7.88], [1.05, 12.82, 7.78], [4.11, 13.87, 8.87], [0.78, 16.12, 8.79], [6.47, 9.2, 10.19], [0.04, 13.81, 10.09], [2.37, 10.35, 10.17], [4.07, 17.26, 10.24], [5.67, 11.54, 11.28], [2.48, 13.79, 11.22], [3.25, 16.07, 12.44], [3.25, 11.48, 12.44], [5.67, 14.91, 12.44], [0.82, 17.23, 12.44], [4.07, 9.18, 13.58], [0.82, 11.48, 13.61], [6.48, 13.79, 14.71], [0.0, 9.15, 14.75], [2.43, 14.9, 14.71], [4.07, 12.59, 14.78], [5.63, 16.06, 15.86], [2.42, 9.12, 15.91], [3.21, 11.45, 17.06], [3.22, 16.01, 17.03], [5.66, 10.36, 17.0], [0.79, 12.63, 16.94], [3.69, 13.73, 18.44], [0.83, 15.93, 18.14], [0.07, 9.3, 19.35], [6.24, 13.72, 19.14], [2.5, 10.54, 19.58], [4.18, 17.13, 19.29], [3.02, 4.02, 31.95], [6.25, 4.02, 31.94], [4.63, 8.49, 31.87], [1.39, 5.19, 30.77], [6.34, 6.99, 31.21], [2.92, 7.0, 31.2], [1.39, 3.04, 29.86], [4.63, 3.02, 29.79], [2.99, 5.28, 28.96], [6.29, 5.28, 28.95], [1.39, 7.09, 28.9], [4.64, 4.06, 27.74], [6.19, 8.25, 27.75], [3.07, 8.27, 27.74], [4.64, 6.17, 26.8], [1.39, 6.16, 26.81], [3.07, 4.05, 25.83], [6.2, 4.05, 25.86], [4.64, 8.28, 25.82], [1.38, 5.21, 24.68], [6.3, 7.09, 24.71], [2.94, 7.11, 24.73], [1.38, 3.13, 23.64], [4.68, 3.17, 23.68], [2.89, 5.39, 22.6], [-0.05, 5.25, 22.61], [1.37, 7.17, 22.95], [4.54, 4.07, 21.62], [6.4, 8.35, 21.61], [2.97, 8.23, 21.7], [5.06, 6.05, 20.61], [2.45, 4.12, 20.23], [3.02, 10.14, 31.95], [6.25, 10.14, 31.94], [4.63, 14.62, 31.87], [1.39, 11.32, 30.77], [6.34, 13.12, 31.21], [2.92, 13.13, 31.2], [1.39, 9.17, 29.86], [4.63, 9.15, 29.79], [2.99, 11.4, 28.96], [6.29, 11.4, 28.95], [1.39, 13.22, 28.9], [4.64, 10.19, 27.74], [6.19, 14.37, 27.75], [3.07, 14.39, 27.74], [4.64, 12.29, 26.8], [1.39, 12.29, 26.81], [3.1, 10.2, 25.83], [6.18, 10.19, 25.85], [4.64, 14.38, 25.84], [1.37, 11.37, 24.68], [6.38, 13.29, 24.67], [3.0, 13.15, 24.67], [1.37, 9.27, 23.84], [4.67, 9.25, 23.68], [2.98, 11.45, 22.55], [6.31, 11.4, 22.68], [1.45, 13.26, 22.81], [4.59, 10.05, 21.52], [6.12, 14.34, 21.58], [2.85, 14.96, 21.51], [5.54, 11.55, 20.0], [1.75, 12.98, 20.41], [3.02, 16.26, 31.95], [6.25, 16.26, 31.94], [4.63, 2.37, 31.87], [1.39, 17.44, 30.77], [6.34, 0.87, 31.21], [2.92, 0.88, 31.2], [1.39, 15.29, 29.86], [4.63, 15.27, 29.79], [2.99, 17.52, 28.96], [6.29, 17.52, 28.95], [1.39, 0.97, 28.9], [4.64, 16.31, 27.74], [6.19, 2.13, 27.75], [3.07, 2.14, 27.74], [4.64, 0.04, 26.8], [1.39, 0.04, 26.81], [3.16, 16.33, 25.85], [6.22, 16.27, 25.87], [4.61, 2.16, 25.81], [1.45, 17.48, 24.75], [6.4, 1.11, 24.74], [2.94, 1.0, 24.62], [1.53, 15.33, 23.87], [4.57, 15.24, 23.68], [2.8, 17.57, 22.48], [6.23, 17.34, 23.22], [1.25, 1.0, 22.81], [4.75, 16.35, 21.68], [0.08, 2.55, 21.16], [3.23, 1.97, 21.67], [5.32, 0.4, 21.42], [0.75, 16.66, 20.85]], "largest_force_eV_per_A": 0.047}, "notes_on_the_results": {"warnings": ["The joined cell has rearranged, moving an atom of Ga in CoGa₃ by 2.3 Å, and another search could end elsewhere."]}, "run_times": ["structure search with the learned potential PET-MAD and D3 (168 atoms): 1,088 s on 16 vCPUs (AMD EPYC).", "r²SCAN+rVV10 relaxation of a slab in our DFT code, 7 runs (72 to 168 atoms): 207 to 1,238 s each on 16 vCPUs (AMD EPYC, Intel Xeon).", "r²SCAN+rVV10 single point of a slab in our DFT code, 3 runs (168 atoms): 353 to 433 s each on 60 vCPUs (Intel Xeon).", "r²SCAN+rVV10 single point of a slab in our DFT code, 4 runs (72 to 96 atoms): 99 to 183 s each on 16 vCPUs (AMD EPYC)."]}